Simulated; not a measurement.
{"formula": "Ba2CaBi2", "space_group": "P-3m1", "property": "spin–orbit splittings at the band edges", "method": {"name": "r²SCAN with spin–orbit coupling", "program": "dft", "known_error": "In our tests on 11 semiconductors with no atom heavier than tellurium, r²SCAN's split-off energies were typically 5% under the measured ones (in Carrier and Wei, arXiv:cond-mat/0403409), while its gaps are usually too narrow, and its spin splittings have had only one test against measurement (Sakano et al., arXiv:1205.3005)."}, "notes": ["The bands, and so the gap, were made self-consistent with spin–orbit coupling, with no atom moved.", "The crystal has an inversion, which with time reversal keeps every level twofold, so no band's spins are split.", "The remaining notes are on the crystal's structure and ground state.", "The ground state's two gaps alone don't show whether spin–orbit coupling has inverted the bands.", "Without spin–orbit coupling, the gap in r²SCAN+rVV10 of a compound of Pb, Bi or Po can be far wider than the real one, as it is in PbTe and Bi₂Te₃.", "With spin–orbit coupling a gap in r²SCAN+rVV10 is usually too narrow, unless the bands are inverted, so it needn't be nearer the real one than the gap without."], "caution": "Some of these results are doubtful; see the notes after them.", "structure": {"cell": {"a": 5.754, "c": 7.41}, "sites": [["Ba", "2d", "1/3", "2/3", 0.3035], ["Ca", "1a", 0, 0, 0], ["Bi", "2d", "1/3", "2/3", 0.8038]], "relaxed_in": "r²SCAN+rVV10", "starting_structure": "a guess, made by putting other elements into another crystal's structure, and relaxing or resizing it with learned potentials"}, "values": {"r²SCAN_gap_without_the_coupling_eV": 0.46, "r²SCAN_gap_with_the_coupling_eV": 0.33, "valence_top_at": "Γ", "conduction_bottom_at": "Γ", "valence_spin_splitting_meV": 0, "valence_spin_splitting_coefficient_α_eV_Å": 0, "conduction_spin_splitting_meV": 0, "conduction_spin_splitting_coefficient_α_eV_Å": 0}, "ground_state": {"method": "r²SCAN+rVV10", "program": "dft", "energy_above_hull_meV_per_atom": 112, "magnetic_order": "none"}, "notes_on_the_results": {"notes": ["In so narrow a gap the coupling may have inverted the bands, which this calculation doesn't check.", "Without the coupling, neither edge is a threefold level that lies clear of the other bands, so no split-off energy is given.", "The remaining notes are on the crystal's structure and ground state.", "Another structure of this formula, one from Alexandria in space group Cmc2_1, lies 111 meV per atom below the crystal."]}, "run_times": {"this_property": ["r²SCAN single point, 2 runs (5 atoms): 5 s (48 k-points) and 6 s (240 k-points) on 4 vCPUs (Intel Xeon).", "r²SCAN single point with band energies, 2 runs (5 atoms, 144 k-points): 10 s (bands at 4 k-points) and 18 s (bands at 104 k-points) on 4 vCPUs (Intel Xeon).", "r²SCAN+SOC single point with band energies (5 atoms, 100 k-points, with a search for the band edges over many further k-points): 9 s on 16 vCPUs (AMD EPYC).", "Together these used 5.0 vCPU-minutes."]}}